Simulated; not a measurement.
{"property": "core-level binding energies and their shifts (XPS)", "surface": "α-cristobalite SiO₂(101) with 4.9 F per nm²", "species": "SiMe3(NMe2) ((dimethylamino)trimethylsilane), adsorbed whole. Its N is bonded to 1 Si of the surface.", "structure_from": "r²SCAN+rVV10 in our DFT code relaxed it, after a search with a learned potential. It's the lowest structure found in which the adsorbate stays whole, and its reactions, which may lead lower, weren't searched for. In that functional it lies at -0.58 eV from the clean slab and the free adsorbate.", "series": ["Core levels after adsorption of trimethylsilyl compounds, Me3SiX, on α-cristobalite SiO₂(101) with 4.9 F per nm², changing the group X", "Core levels after adsorption of SiMe3(NMe2) on fluorinated crystalline oxides, changing the oxide", "Core levels after adsorption of SiMe3(NMe2) on fluorinated SiO₂, changing its form and face", "Core levels after adsorption of SiMe3(NMe2) on α-cristobalite SiO₂(101), changing how the surface is ended"], "slab": "The slab was cut from the bulk crystal, with two sheets of tetrahedra. Its lowest layers are held at the bulk's places, and their cut bonds are capped with H. Its top was annealed with the learned potential PET-MAD-S 1.6, and r²SCAN+rVV10 then chose among several forms. Here its cell has 56 O, 33 Si, 23 H, 8 F, 5 C and N in all, on 1.63 nm², which makes 0.61 of the added species per nm².", "definition": "A binding energy is the energy that takes one electron out of that atom's core shell, with the other electrons relaxed and the nuclei held, as in the main line of an X-ray photoelectron spectrum (XPS). It counts from the clean face's vacuum level, with the substrate's own lines held where they are on the clean face, as spectra are aligned in practice. A measured spectrum counts from the sample's Fermi level, and so lies several eV lower, so it's the distances between the lines here, the substrate's included, that compare with one. A shift is this line less the other, so that a positive one is a higher binding energy. Its initial-state part is the change in the depth of the shell's Kohn–Sham level without a hole, and its final-state part is the rest, which is negative where the hole is better screened. Satellites, multiplets and vibrations are left out.", "method": "Plane-wave PAW DFT in VASP 6.6.1, in r²SCAN, HSE06 and PBEsol, all on that one structure, with a cutoff of 450 eV, real-space projectors, Gaussian smearing of 0.05 eV, the Γ point, and the Coulomb kernel cut off across the vacuum. The PAW files are O, Si_GW, H, F, C and N_GW. Each energy is the difference of two self-consistent total energies, with and without the hole (ΔSCF). The hole is spherical and has no spin, and the rest of the core is frozen. The runs have no spin. The electron leaves the slab. Our own classical correction turns the thin slab, with a hole in every cell, into a thick solid with one hole. It treats the hole as a charge in a layered dielectric (after Komsa and Pasquarello, Phys. Rev. Lett. 110, 095505, 2013), whose permittivity is the slab's own answer to a field in r²SCAN. With a hole the bands' fillings are held, with few or no empty bands, so VASP's warnings of too few bands and of their order are expected. The energy is minimised until a step gains under 3 meV, or for at most 16 steps (twice, if those still gain over 30), in PBEsol from the ground state's orbitals, and then in each other functional from the last one's. That aims at the state which grows out of the ground state, though where the hole pulls an empty level down, electrons can drift into it. Charges are Bader's, from critic2, and count the hole's own. They're only a rough guide to a shift, since a hole makes its atom's basin swell, and the border between two atoms of one element moves easily. So a species' gain of Bader electrons overstates what the hole draws from the slab, most of all where its atom is bonded to the surface. A bond here is a distance within about 0.4 Å of the sum of two covalent radii.", "scale": "The calculation gives only differences, so each functional is made to match one measured line of each element, which no shift depends on: Si 2p3/2 at 107.1 eV in SiH4 gas (our estimate from the 107.3 eV that Ozaki et al., 2016 give for Si 2p, which we take for the doublet's centre); N 1s at 405.52 eV in NH3 gas (as given by Jana and Herbert, 2023); C 1s at 290.84 eV in CH4 gas (as given by Wang and Chong, 2025); O 1s at 539.9 eV in H2O gas (as given by Ozaki et al., 2016).", "known_errors": "Our lab check was on OH, water and small molecules on oxides, half of them on TiO₂. r²SCAN missed 14 measured shifts between two lines of one element in one sample by 0.30 eV on average, or 11% of their mean size (HSE06 by 0.31 eV and PBEsol by 0.29 eV), and by 1.1 at most, and had the right sign in 14 of the 14 of 0.2 eV or more. It missed 4 distances between lines of unlike elements by 0.34 eV on average, or 0.16% (HSE06 by 0.26 eV and PBEsol by 0.53 eV), and by 0.5 at most. That met our own marks. It had no case like this one, with such a species on this sort of substrate, so these values' errors may be larger. On the molecules by which we chose the PAW files, r²SCAN's shifts differed on average from those of all-electron PySCF, whose whole core relaxes, by 0.18 eV for Si (7%; 6 molecules; 0.11 eV in the final-state part alone), 0.04 eV for N (1%; 8 molecules; 0.02 eV in the final-state part alone), 0.05 eV for C (1%; 10 molecules; 0.03 eV in the final-state part alone) and 0.03 eV for O (2%; 8 molecules; 0.05 eV in the final-state part alone). In tests on a few insulators and semiconductors, a line moved by 0.03 eV on average and 0.16 at most with the holes twice as far apart, at the same coverage (21 holes, in PBEsol); by 0.03 eV on average and 0.10 at most with a thicker slab (9 holes, in PBEsol); by 0.01 eV on average and 0.08 at most with a finer k-mesh (15 holes, in PBEsol); by 0.03 eV on average and 0.13 at most with a cutoff of 600 eV and exact projectors (9 holes, in r²SCAN). Between our thin slabs of one compound, the distance of the substrate's own lines from each other varies by up to about 0.4 eV (0.7 in SrTiO₃). No shift of a surface species from a free molecule was checked against measurements, and such a one also has the error of the face's vacuum level. The lines are for this coverage, and include the field of the species in the other cells. In three PBEsol tests outside metals, a quarter of the coverage moved a line by 0.14 to 0.37 eV, or 14 to 27% of the species' change to the vacuum level. A line also depends on its structure: bonds 0.02 Å shorter moved one molecule's Hf 4f by 0.22 eV.", "substrate": {"about": "Its own lines are of a hole on one atom near the clean slab's middle, which is only 4 Å under its outermost atoms, moved by their initial-state shifts to the mean of that element's atoms there.", "binding_energy_eV": {"Si 2p3/2": {"r²SCAN": 109.78, "HSE06": 109.84, "PBEsol": 109.51}, "O 1s": {"r²SCAN": 538.98, "HSE06": 538.97, "PBEsol": 538.93}}, "electronic_permittivity_in_the_slab's_middle_in_r²SCAN": 2.2, "change_of_the_vacuum_level_from_the_clean_face's_in_r²SCAN_eV": -1.09}, "lines": [{"line": "Si 2p3/2", "atom": "Si1", "which_is": "Si in SiMe3(NMe2), bonded to N and 3 C", "atoms_like_it_with_itself": 1, "bond_lengths_ang": {"N": [1.85], "C": [1.86, 1.86, 1.87]}, "height_over_the_clean_face's_outermost_heavy_atom_ang": 1.9, "binding_energy_eV": {"r²SCAN": 107.17, "HSE06": 107.21, "PBEsol": 107.12}, "shifts": [{"from": "the substrate's own line", "eV": {"r²SCAN": -2.61, "HSE06": -2.63, "PBEsol": -2.39}, "initial-state_part_in_r²SCAN_eV": -2.07, "final-state_part_in_r²SCAN_eV": -0.54}, {"from": "free SiMe3(NMe2)'s Si bonded to N and 3 C", "eV": {"r²SCAN": 1.31, "HSE06": 1.34, "PBEsol": 1.26}, "initial-state_part_in_r²SCAN_eV": 1.95, "final-state_part_in_r²SCAN_eV": -0.64}], "in_r²SCAN": {"bader_charge_without_and_with_the_hole_e": [2.82, 2.01], "species'_gain_of_bader_electrons_with_the_hole": 0.08, "correction_for_the_hole's_images_already_included_eV": 2.28}}, {"line": "N 1s", "atom": "N2", "which_is": "N in SiMe3(NMe2), bonded to 2 C and Si, and to Si of the surface", "atoms_like_it_with_itself": 1, "bond_lengths_ang": {"C": [1.49, 1.49], "Si": [1.85], "surface Si": [2.07]}, "height_over_the_clean_face's_outermost_heavy_atom_ang": 0.6, "binding_energy_eV": {"r²SCAN": 405.8, "HSE06": 405.9, "PBEsol": 405.9}, "shifts": [{"from": "free SiMe3(NMe2)'s N bonded to 2 C and Si", "eV": {"r²SCAN": 2.07, "HSE06": 2.13, "PBEsol": 2.01}, "initial-state_part_in_r²SCAN_eV": 3.03, "final-state_part_in_r²SCAN_eV": -0.96}], "in_r²SCAN": {"bader_charge_without_and_with_the_hole_e": [-1.52, -1.33], "species'_gain_of_bader_electrons_with_the_hole": 0.13, "correction_for_the_hole's_images_already_included_eV": 2.18}}, {"line": "C 1s", "atom": "C3", "which_is": "C in SiMe3(NMe2), bonded to 3 H and N", "atoms_like_it_with_itself": 2, "bond_lengths_ang": {"H": [1.09, 1.09, 1.09], "N": [1.49]}, "height_over_the_clean_face's_outermost_heavy_atom_ang": 1.1, "binding_energy_eV": {"r²SCAN": 291.95, "HSE06": 291.99, "PBEsol": 291.88}, "shifts": [{"from": "free SiMe3(NMe2)'s C bonded to 3 H and N", "eV": {"r²SCAN": 0.79, "HSE06": 0.82, "PBEsol": 0.73}, "initial-state_part_in_r²SCAN_eV": 1.57, "final-state_part_in_r²SCAN_eV": -0.78}], "in_r²SCAN": {"bader_charge_without_and_with_the_hole_e": [0.25, -0.81], "species'_gain_of_bader_electrons_with_the_hole": 0.09, "range_of_the_like_atoms'_initial-state_shifts_from_this_one_eV": [0.0, 0.11], "correction_for_the_hole's_images_already_included_eV": 2.2}}, {"line": "C 1s", "atom": "C4", "which_is": "C in SiMe3(NMe2), bonded to 3 H and Si", "atoms_like_it_with_itself": 3, "bond_lengths_ang": {"H": [1.09, 1.09, 1.09], "Si": [1.86]}, "height_over_the_clean_face's_outermost_heavy_atom_ang": 1.1, "binding_energy_eV": {"r²SCAN": 290.44, "HSE06": 290.47, "PBEsol": 290.42}, "shifts": [{"from": "free SiMe3(NMe2)'s C bonded to 3 H and Si (the one at 289.62 eV in r²SCAN, 1.88 Å from its heavy neighbour)", "eV": {"r²SCAN": 0.81, "HSE06": 0.82, "PBEsol": 0.73}, "initial-state_part_in_r²SCAN_eV": 1.52, "final-state_part_in_r²SCAN_eV": -0.71}], "in_r²SCAN": {"bader_charge_without_and_with_the_hole_e": [-0.71, -1.39], "species'_gain_of_bader_electrons_with_the_hole": 0.06, "range_of_the_like_atoms'_initial-state_shifts_from_this_one_eV": [-0.09, 0.12], "correction_for_the_hole's_images_already_included_eV": 2.22}}, {"line": "Si 2p3/2", "atom": "Si5", "which_is": "surface Si bonded to F and 3 O, and to N of the species", "atoms_like_it_with_itself": 1, "bond_lengths_ang": {"F": [1.62], "O": [1.64, 1.64, 1.7], "species N": [2.07]}, "height_over_the_clean_face's_outermost_heavy_atom_ang": -1.2, "binding_energy_eV": {"r²SCAN": 109.5, "HSE06": 109.57, "PBEsol": 109.2}, "shifts": [{"from": "the substrate's own line", "eV": {"r²SCAN": -0.28, "HSE06": -0.27, "PBEsol": -0.31}, "initial-state_part_in_r²SCAN_eV": 0.04, "final-state_part_in_r²SCAN_eV": -0.32}], "in_r²SCAN": {"bader_charge_without_and_with_the_hole_e": [3.23, 3.36], "correction_for_the_hole's_images_already_included_eV": 2.03}}], "agreement_of_the_functionals": {"shifts_whose_sign_they_agree_on": 6, "shifts_whose_sign_they_disagree_on": 0, "their_mean_span": "0.11 eV, or 8% of the shifts' mean size"}, "clean_face's_top_atoms'_binding_energies_in_r²SCAN_eV": ["Si bonded to F and 3 O, 1.4 Å deep: 110.02", "Si bonded to 4 O, 2.4 Å deep: 109.81", "Si bonded to F and 3 O, 1.9 Å deep: 110.06", "Si bonded to 4 O, 2.9 Å deep: 109.77"], "structure": {"about": "In Å, with z along the outward normal. The atoms with lines are numbered, and the rest of the species and the slab's nearest atoms follow.", "cell_ang": [[12.857, 0.0, 0.0], [-2.052, 12.692, 0.0], [0.0, 0.0, 23.0]], "atoms": ["Si1 0.00 0.00 0.00", "N2 -1.21 0.64 -1.25", "C3 -2.58 0.33 -0.74", "C4 1.69 -0.17 -0.75", "Si5 -0.98 -0.21 -3.12", "C 0.07 1.26 1.38", "H -0.92 1.48 1.80", "H 0.68 0.84 2.18", "H 0.52 2.20 1.08", "C -0.58 -1.62 0.71", "H -0.66 -2.40 -0.04", "H -1.53 -1.53 1.23", "H 0.17 -1.93 1.45", "H 1.71 -0.88 -1.58", "H 2.36 -0.55 0.02", "H 2.09 0.78 -1.11", "C -1.09 2.12 -1.33", "H -2.76 -0.74 -0.77", "H -3.32 0.83 -1.37", "H -2.70 0.70 0.28", "H -0.05 2.41 -1.47", "H -1.47 2.59 -0.42", "H -1.68 2.48 -2.17", "F -1.07 -1.57 -2.24", "O -2.34 0.56 -3.63", "O 0.37 0.72 -3.26", "O -0.73 -1.13 -4.53", "F -4.86 2.49 -1.90", "O -3.40 4.05 -3.28", "F -4.82 -1.36 -2.34", "O 1.43 -2.45 -3.75", "O -0.95 4.10 -4.22", "F 4.30 1.81 -2.35", "F 0.61 4.95 -2.32", "O 1.42 3.06 -3.88", "Si 0.19 -2.40 -4.81", "Si 1.29 1.50 -4.30", "Si -3.46 0.62 -4.77", "F 2.49 -3.90 -1.90", "Si 0.57 4.42 -3.81", "Si 2.71 -3.32 -3.35", "F -1.06 -4.58 -2.30", "O 2.79 0.88 -4.26", "Si -2.41 4.79 -4.32", "O 4.02 -2.39 -3.29", "Si -4.66 3.06 -3.35", "O -4.45 1.84 -4.38"]}, "run_times": ["the ground state of a slab in VASP, in PBEsol and then r²SCAN and then HSE06, with its answer to a field (126 atoms): 1,222 s on 16 vCPUs (AMD EPYC).", "a core hole of a slab in VASP, in PBEsol and then r²SCAN and then HSE06, 5 runs (126 atoms): 708 to 1,018 s each on 16 vCPUs (AMD EPYC)."]}